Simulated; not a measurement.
{"formula": "Pd2In3", "space_group": "P-3m1", "property": "relaxed structure and ground state", "method": {"name": "rev-vdW-DF2", "program": "VASP 6.6.1", "in_general": "The crystal is relaxed with density functional theory in VASP, a plane-wave PAW code, using rev-vdW-DF2, a nonlocal van der Waals functional, with spin. DFT starts from a learned potential's guess (PET-MAD or PET-OMat) where that lies near the starting structure, and from the starting structure too where the guess goes far. A few collinear magnetic orders are tried wherever a moment survives, and the relaxation keeps the starting symmetry unless such an order lowers it. All this is at 0 K, for perfectly ordered crystals, without zero-point energy, spin–orbit coupling or a Hubbard U. VASP gives the energies, forces and stresses, and our own optimiser moves the atoms and the cell, with the stress corrected for the finite cutoff."}, "structure": {"cell": {"a": 4.565, "c": 5.591}, "sites": [["Pd", "2d", "1/3", "2/3", 0.1493], ["In", "1a", 0, 0, 0], ["In", "2d", "1/3", "2/3", 0.6436]], "relaxed_in": "rev-vdW-DF2", "starting_structure": "a calculated one from the Materials Project", "before_relaxation": {"space_group": "P-3m1", "cell": {"a": 4.561, "c": 5.564}, "sites": [["Pd", "2d", "1/3", "2/3", 0.15], ["In", "1a", 0, 0, 0], ["In", "2d", "1/3", "2/3", 0.6449]]}}, "values": {"volume_Å3_per_atom": 20.18, "density_g_per_cm3": 9.17, "formation_energy_eV_per_atom": -0.459, "band_gap_eV": 0.0, "magnetic_order": "none"}, "notes_on_the_results": {"notes": ["Relaxed Pd₂In₃: space group P-3m1, 5 atoms in the primitive cell, 20.18 Å³ per atom, 9.17 g/cm³", "Neighbours: Pd has 8 In (4 at 2.76, 1 at 2.83 and 3 at 2.88 Å) and 3 Pd at 3.12 Å. In1 has 6 Pd at 2.76 Å and 6 In at 3.30 Å. In2 has 5 Pd (1 at 2.76, 1 at 2.83 and 3 at 2.88 Å) and 6 In (3 at 3.09 and 3 at 3.30 Å).", "Formation energy: −0.459 eV per atom, from fcc Pd (space group Fm-3m, ferromagnetic in rev-vdW-DF2, unlike the real metal) and tetragonal In (space group I4/mmm).", "Magnetism: no moments. No lower state came from starting with parallel spins.", "Band gap (rev-vdW-DF2): none, so it is a metal. The density of states at the Fermi level, averaged over about 0.1 eV, is 0.30 per eV per atom."]}, "run_times": {"this_calculation": ["VASP, rev-vdW-DF2 single point, 4 runs (5 atoms): from 29 s (4×4×4 k-mesh, spin-polarised, light settings) to 69 s (288 k-points, spin-polarised, light settings) on 16 vCPUs (AMD EPYC), summing to 3.1 min.", "The learned potential PET-OMat, finite-difference Hessian to precondition DFT's relaxation, 2 runs (5 atoms): 8 to 10 s each on 4 vCPUs (AMD EPYC).", "VASP, rev-vdW-DF2 relaxation, 2 runs (5 atoms, 3 steps): 1.8 min (243 k-points) and 2.4 min (525 k-points) on 16 vCPUs (AMD EPYC).", "VASP, rev-vdW-DF2 single point with band energies (5 atoms, 525 k-points, bands at 131 k-points): 81 s on 16 vCPUs (AMD EPYC).", "Together these used 2.3 vCPU-hours."]}}